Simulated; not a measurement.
{"formula": "ThP7", "space_group": "P2_12_12_1", "property": "surface energy and work function", "of": {"face": "(0 1 0)", "termination": "P, with half a plane of P at 0.16 Å and 3 P at 2.18 Å beneath it as cut"}, "method": {"name": "r²SCAN on a slab", "program": "dft", "known_error": "In our r²SCAN tests, work functions were 0.2 eV too low on average and up to 0.7 (37 faces of 16 crystals), and five elements' mean surface energies within 21% of measurement; compounds' are untested."}, "notes": ["The surface stress is rough: in our test on one face of a metal, it went from 0.8 to 1.9 N/m with the mesh and the thickness.", "The cut isn't flat, but goes round some atoms.", "The cut breaks 10.1 Th–P (3.03 to 3.24 Å) and 3.4 P–P (2.21 Å) bonds per nm², for the two new faces together.", "The slab is bare and stoichiometric. A learned potential (PET-OMat) chose its cut and starting positions, from which r²SCAN relaxed it. A reconstruction may have been missed, and no other thickness was tried.", "The values leave out spin–orbit coupling."], "caution": "Some of these results are doubtful; see the notes after them.", "structure": {"cell": {"a": 5.678, "b": 10.26, "c": 10.45}, "sites": [["Th", "4a", 0.1367, 0.0124, 0.3305], ["P", "4a", 0.0107, 0.7573, 0.4995], ["P", "4a", 0.0482, 0.766, 0.7135], ["P", "4a", 0.0545, 0.0516, 0.0505], ["P", "4a", 0.1371, 0.5588, 0.7414], ["P", "4a", 0.1812, 0.7472, 0.2042], ["P", "4a", 0.2089, 0.5514, 0.9488], ["P", "4a", 0.2317, 0.2421, 0.5006]], "relaxed_in": "r²SCAN", "starting_structure": "a calculated one from the Materials Project", "slab": {"atoms": 32, "thickness_A": 10.3, "surface_cell": {"a": 5.68, "b": 10.45, "gamma": 90.0}}}, "values": {"surface_energy_J_per_m2": 0.73, "work_function_eV": 5.11, "tensile_surface_stress_averaged_over_directions_N_per_m": 1.1, "outer_atoms_move_out_from_slab_middle_A": {"P": -0.17}}, "ground_state": {"method": "r²SCAN", "program": "dft", "energy_above_hull_meV_per_atom": 29, "magnetic_order": "none"}, "notes_on_the_results": {"notes": ["Relaxing forms new P–P bonds of 2.28 Å in place of severed ones.", "It moves P atoms by up to 1.0 Å, so the values are of a face that has rearranged, and may no longer end as it was cut.", "Another cut of this face gives 0.75 J/m²."]}, "run_times": {"this_property": ["The learned potential PET-OMat, first guess at the structure, which DFT may not use (32 atoms): 7 s on 4 vCPUs (AMD EPYC).", "The learned potential PET-OMat, screening and relaxations of candidate slabs, 4 runs: from 1.7 min (at most 112 atoms, 1 face) to 6.5 min (at most 112 atoms, 12 faces) on 16 vCPUs (Intel Xeon), summing to 16 min.", "r²SCAN relaxation in a fixed cell, 5 runs (cell with vacuum): from 61 s (32 atoms, 28 k-points, 8 steps) to 3.2 min (64 atoms, 21 k-points, 7 steps) on 16 vCPUs (Intel Xeon), summing to 8.4 min.", "r²SCAN single point, 8 runs: from 44 s (32 atoms, 60 k-points, cell with vacuum) to 2.7 min (64 atoms, 40 k-points, cell with vacuum) on 16 vCPUs (Intel Xeon), summing to 12 min.", "r²SCAN single point with band energies (32 atoms, 60 k-points, bands at 18 k-points, cell with vacuum): 57 s on 16 vCPUs (Intel Xeon).", "Together these used 9.9 vCPU-hours.", "These runs were for 5 cuts of its faces together."]}}